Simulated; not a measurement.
{"formula": "Na3Sc2IrO6", "space_group": "C2/m", "property": "relaxed structure and formation energy", "method": {"name": "r²SCAN", "program": "dft", "known_error": "On oxides and halides in our tests, it missed measured formation enthalpies by 0.07 eV per atom and volumes by 1% on average. Its competing phases and elements may have used any of our builds. Put on one zero, their energies agreed within 0.13 meV per atom in nine of ten, but about one magnetic run in fifty ended in another state."}, "notes": ["A learned potential took the relaxation's first steps, and DFT finished it. No distortion of lower symmetry was looked for, except any that an order of spins or orbitals brings, so the crystal may be unstable against one.", "The values with spin–orbit coupling rest on a further run, with no atom moved. All the others leave it out.", "The hull is built from a list of measured and predicted phases of these elements, in the same method. Most of those were relaxed by a learned potential and then loosely by DFT, which in a few left the potential's cell as it was.", "In our tests the cohesive energies of 22 transition metals missed by 0.4 eV per atom on average, and a compound carries its elements' errors in proportion.", "A label such as Na1 counts that element's sites, in the structure's order.", "The formation energy is relative to bcc Na, hcp Sc (ferromagnetic in r²SCAN, unlike the real metal; the moments lower that metal by about 40 meV per Sc atom), fcc Ir and O₂ molecules.", "Our list of phases has no other structure of this formula, so none was compared.", "In our tests on compounds of Rh, Ir, Pd, Pt or Au with oxygen or a halogen, the gap in r²SCAN was typically 30 to 50% narrower than HSE06's, which may itself be too wide.", "With spin–orbit coupling a gap in r²SCAN is usually too narrow, so it needn't be nearer the real one than the gap without."], "structure": {"cell": {"a": 5.374, "b": 9.295, "c": 5.699, "beta": 108.21}, "sites": [["Na", "2a", 0, 0, 0], ["Na", "4g", 0, 0.3377, 0], ["Sc", "4h", 0, 0.167, 0.5], ["Ir", "2d", 0, 0.5, 0.5], ["O", "4i", 0.2353, 0, 0.7098], ["O", "8j", 0.2373, 0.3329, 0.7109]], "relaxed_in": "r²SCAN", "before_relaxation": {"source": "a calculated one, made by putting other elements into a structure from the Materials Project or the Crystallography Open Database and relaxing it with the learned potential PET-OMat", "space_group": "C2/m", "cell": {"a": 5.424, "b": 9.38, "c": 5.791, "beta": 108.1}, "sites": [["Na", "2a", 0, 0, 0], ["Na", "4g", 0, 0.3379, 0], ["Sc", "4h", 0, 0.1671, 0.5], ["Ir", "2d", 0, 0.5, 0.5], ["O", "4i", 0.2352, 0, 0.7084], ["O", "8j", 0.2369, 0.3331, 0.7098]]}}, "values": {"formation_energy_eV_per_atom": -2.458, "energy_above_hull_meV_per_atom": 23, "cohesive_energy_eV_per_atom": 5.41, "band_gap_eV": 2.79, "gap_is_direct": false, "least_direct_gap_eV": 2.89, "density_g_per_cm3": 5.49, "volume_Å3_per_atom": 11.27, "magnetic_order": "none", "formation_energy_with_spin_orbit_eV_per_atom": -2.463, "band_gap_with_spin_orbit_eV": 2.58, "least_direct_gap_with_spin_orbit_eV": 2.67, "dimensions_of_bonding": 3, "is_polar": false, "nearest_neighbours_Å": {"Sc–O": 2.12, "Ir–O": 2.13, "Na–O": 2.36}, "neighbours": {"Na1": "6 O at 2.38 Å [NaO₆ octahedron, angles 81 to 99°]", "Na2": "6 O (2 at 2.36, 2 at 2.38 and 2 at 2.40 Å) [NaO₆ octahedron, angles 81 to 100°]", "Sc": "6 O at 2.12 Å [ScO₆ octahedron, angles 86 to 94°]", "Ir": "6 O at 2.13 Å [IrO₆ octahedron, angles 86 to 94°]", "O1": "2 Sc at 2.12 Å, 1 Ir at 2.13 Å and 3 Na (2 at 2.36 and 1 at 2.38 Å)", "O2": "2 Sc at 2.12 Å, 1 Ir at 2.13 Å and 3 Na (2 at 2.38 and 1 at 2.40 Å)"}, "shortest_distances_of_other_pairs_Å": {"Na–Na": 3.02, "Sc–Ir": 3.1, "Sc–Sc": 3.1, "Na–Ir": 3.22, "Na–Sc": 3.24}, "lowest_mixture_of_other_formulas": [{"formula": "NaScO2", "space_group": "R-3m", "share_of_atoms": 0.667, "formation_energy_eV_per_atom": -3.114, "structure_is_from": "the Materials Project"}, {"formula": "Na3IrO4", "space_group": "C2/m", "share_of_atoms": 0.222, "formation_energy_eV_per_atom": -1.464, "structure_is_from": "our own calculations"}, {"formula": "IrO2", "space_group": "P4_2/mnm", "share_of_atoms": 0.083, "formation_energy_eV_per_atom": -0.949, "structure_is_from": "the Materials Project"}, {"formula": "Ir", "share_of_atoms": 0.028}], "energy_above_that_mixture_meV_per_atom": 23}, "notes_on_the_results": {"notes": ["Through its 6 O, each Na shares edges with 6 Na, 4 Sc and 2 Ir, and corners with 4 Sc and 2 Ir. Through its 6 O, Sc shares edges with 6 Na, 3 Sc and 3 Ir, and corners with 6 Na. Through its 6 O, Ir shares edges with 6 Na and 6 Sc, and corners with 6 Na.", "No moments survive from a start with parallel spins.", "The band gap is indirect, from the zone-boundary point k = (0, 1, 0) to a point near k = (0.22, 0.83, 0.3). The least direct gap lies at a point near k = (0.23, 0.67, 0.29). Here k is in the reciprocal axes of the conventional cell."]}, "run_times": {"relaxation_and_ground_state": ["The learned potential PET-MAD, first guess at the structure, which DFT may not use (12 atoms): 10 s on 4 vCPUs (AMD EPYC).", "r²SCAN single point (12 atoms, 84 k-points, spin-polarised): 3 s on one H100 GPU.", "r²SCAN single point, 2 runs (12 atoms): 3 s (45 k-points) and 7 s (294 k-points) on 4 vCPUs (AMD EPYC 9R45).", "r²SCAN relaxation (12 atoms, 84 k-points, 5 steps): 8 s on 4 vCPUs (AMD EPYC 9R45).", "r²SCAN single point with band energies (12 atoms, 84 k-points, bands at 152 k-points): 3 s on one H100 GPU.", "r²SCAN single point with band energies, 2 runs (12 atoms, 84 k-points): 6 s (bands at 33 k-points) and 6 s (bands at 27 k-points) on 4 vCPUs (AMD EPYC 9R45).", "r²SCAN+SOC single point with band energies (12 atoms, 45 k-points, bands at 12 k-points): 7 s on 16 vCPUs (AMD EPYC).", "r²SCAN+SOC single point with band energies (12 atoms, 45 k-points, with a search for the band edges over many further k-points): 41 s on 4 vCPUs (AMD EPYC).", "Together these used 7.3 vCPU-minutes and 6 s of an H100."]}}